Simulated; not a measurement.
{"series": "abstraction by a radical, as the site's atoms change (reaction: GeH₃(g) + H* → GeH₄(g); crystal: Ge; face: (001)-2×1; cover of the other sites: H)", "what_changes": "the site's atoms", "about": "These values are gathered from the members' own records, and the series may have further members that aren't given here. A pair of members is compared in the methods that have both. The methods disagree on it if two put it in opposite orders, each by more than any stated margin, and it's otherwise too close to tell if one is within that margin. Signs are counted likewise. A percentage is null where the mean size is within the margin. Agreement between methods doesn't show that they're right.", "quantities": [{"quantity": "the reaction energy, in eV", "methods_and_checks": ["Plane-wave PAW DFT on slabs in the DFT code, with no zero-point terms. A learned potential proposed the structures, r²SCAN+rVV10 converged them, and any other method is a single point on those. This sort of step missed our check against measurements. Against 3 measured activation energies for an H atom to take hydrogen from silicon or diamond, with zero-point terms added and the lowest of our mechanisms for each, r²SCAN+rVV10 was off by 0.15 eV on average (131% of their mean size), and too low in each. Most of that error is diamond's, as silicon has almost no barrier. RPBE has no dispersion term, so can put a state that dispersion binds, as it does a large adsorbed molecule, far too high. The methods' agreement is therefore also counted without it. A value “on a cluster” is a hybrid's on the slab, corrected to the named method on a cluster that is cut from it, and so isn't independent of that hybrid's."], "members": [{"member": "at a surface Ge atom", "r²SCAN+rVV10": -0.58, "CCSD(T) on a cluster": -0.57, "HSE06-D3(BJ)": -0.59, "rev-vdW-DF2": -0.67, "RPBE": -0.65, "ωB97M-V on a cluster": -0.57}, {"member": "at a surface Sn atom next to Ge", "r²SCAN+rVV10": -0.92, "CCSD(T) on a cluster": -0.91, "HSE06-D3(BJ)": -0.91, "rev-vdW-DF2": -1.01, "RPBE": -0.99, "ωB97M-V on a cluster": -0.88}], "agreement": {"margin": 0.03, "all methods but CCSD(T) on a cluster and RPBE and ωB97M-V on a cluster": {"on_each_member's_sign": {"agree": 2, "disagree": 0}, "on_each_pair's_order": {"agree": 1, "disagree": 0}}, "all methods": {"on_each_member's_sign": {"agree": 2, "disagree": 0}, "on_each_pair's_order": {"agree": 1, "disagree": 0}}, "HSE06-D3(BJ) against r²SCAN+rVV10": {"on_each_member's_sign": {"agree": 2, "disagree": 0}, "on_each_pair's_order": {"agree": 1, "disagree": 0}, "mean_difference": 0.0, "mean_absolute_difference_as_percent_of_the_mean_size": 1.3, "mean_absolute_difference_in_changes_between_members_as_percent_of_their_mean_size": 5.9}, "rev-vdW-DF2 against r²SCAN+rVV10": {"on_each_member's_sign": {"agree": 2, "disagree": 0}, "on_each_pair's_order": {"agree": 1, "disagree": 0}, "mean_difference": -0.09, "mean_absolute_difference_as_percent_of_the_mean_size": 12.0, "mean_absolute_difference_in_changes_between_members_as_percent_of_their_mean_size": 0.0}, "CCSD(T) on a cluster against r²SCAN+rVV10": {"on_each_member's_sign": {"agree": 2, "disagree": 0}, "on_each_pair's_order": {"agree": 1, "disagree": 0}, "mean_difference": 0.01, "mean_absolute_difference_as_percent_of_the_mean_size": 1.3, "mean_absolute_difference_in_changes_between_members_as_percent_of_their_mean_size": 0.0}, "RPBE against r²SCAN+rVV10": {"on_each_member's_sign": {"agree": 2, "disagree": 0}, "on_each_pair's_order": {"agree": 1, "disagree": 0}, "mean_difference": -0.07, "mean_absolute_difference_as_percent_of_the_mean_size": 9.3, "mean_absolute_difference_in_changes_between_members_as_percent_of_their_mean_size": 0.0}, "ωB97M-V on a cluster against r²SCAN+rVV10": {"on_each_member's_sign": {"agree": 2, "disagree": 0}, "on_each_pair's_order": {"agree": 1, "disagree": 0}, "mean_difference": 0.025, "mean_absolute_difference_as_percent_of_the_mean_size": 3.3, "mean_absolute_difference_in_changes_between_members_as_percent_of_their_mean_size": 8.8}}}]}